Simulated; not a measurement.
{"formula": "Nb2WTe4Se2", "space_group": "R3m", "property": "relaxed structure and formation energy", "method": {"name": "r²SCAN+rVV10", "program": "our DFT code", "known_error": "On layered crystals in our tests, it missed measured formation enthalpies by 0.08 eV per atom and volumes by 1.9% on average. Its competing phases and elements may have used any of our builds. Put on one zero, their energies agreed within 0.13 meV per atom in nine of ten, but about one magnetic run in fifty ended in another state."}, "notes": ["The values with spin–orbit coupling rest on a further run, with no atom moved and the spins started along c. All the others leave it out. In our tests on six compounds, our DFT code and VASP differed by 0.01 eV per atom on average in the coupling's effect on the formation energy.", "The hull is built from a list of measured and predicted phases of these elements, in the same method. Most of those were relaxed by a learned potential and then loosely by DFT, which in a few left the potential's cell as it was.", "In our tests the cohesive energies of 22 transition metals missed by 0.4 eV per atom on average, and a compound carries its elements' errors in proportion.", "The states at the Fermi level are averaged over about 0.1 eV.", "A label such as Nb1 counts that element's sites, in the structure's order.", "The formation energy is relative to bcc Nb, bcc W, trigonal Te and trigonal Se.", "Our list of phases has no other structure of this formula, so none was compared.", "r²SCAN+rVV10 can give a metal moments that are too large, or that the real one lacks, and can choose the wrong order."], "caution": "Some of these results are doubtful; see the notes after them.", "structure": {"cell": {"a": 3.541, "c": 62.247}, "sites": [["Nb", "3a", 0, 0, 0], ["Nb", "3a", 0, 0, 0.2177], ["W", "3a", 0, 0, 0.4427], ["Te", "3a", 0, 0, 0.3031], ["Te", "3a", 0, 0, 0.3637], ["Te", "3a", 0, 0, 0.854], ["Te", "3a", 0, 0, 0.9146], ["Se", "3a", 0, 0, 0.0838], ["Se", "3a", 0, 0, 0.1348]], "relaxed_in": "r²SCAN+rVV10", "before_relaxation": {"source": "a calculated one from the Alexandria database", "space_group": "P3m1", "cell": {"a": 3.53, "c": 22.606}, "sites": [["Nb", "1a", 0, 0, 0], ["Nb", "1b", "1/3", "2/3", 0.3233], ["W", "1a", 0, 0, 0.6469], ["Te", "1a", 0, 0, 0.2389], ["Te", "1a", 0, 0, 0.4085], ["Te", "1b", "1/3", "2/3", 0.0844], ["Te", "1b", "1/3", "2/3", 0.9147], ["Se", "1b", "1/3", "2/3", 0.5756], ["Se", "1b", "1/3", "2/3", 0.7182]]}}, "values": {"formation_energy_eV_per_atom": -0.489, "energy_above_hull_meV_per_atom": 80, "cohesive_energy_eV_per_atom": 4.64, "band_gap_eV": 0.0, "states_at_fermi_level_per_eV_per_atom": 0.3, "unenhanced_sommerfeld_coefficient_mJ_per_K2_per_mol_of_atoms": 0.7, "density_g_per_cm3": 7.65, "volume_Å3_per_atom": 25.03, "magnetic_order": "ferrimagnetic", "kind_of_order_is_decided_in_this_method": false, "net_moment_μB_per_formula_unit": 0.01, "formation_energy_with_spin_orbit_eV_per_atom": -0.479, "band_gap_with_spin_orbit_eV": 0.0, "states_at_fermi_level_with_spin_orbit_per_eV_per_atom": 0.35, "dimensions_of_bonding": 2, "is_polar": true, "nearest_neighbours_Å": {"W–Se": 2.59, "Nb–Te": 2.78}, "neighbours": {"Nb1 and Nb2": "6 Te at 2.78 Å and 6 Nb at 3.54 Å [NbTe₆ trigonal prism]", "W": "6 Se at 2.59 Å [WSe₆ trigonal prism]", "Te1, Te2, Te3 and Te4": "3 Nb at 2.78 Å", "Se1 and Se2": "3 W at 2.59 Å"}, "shortest_distances_of_other_pairs_Å": {"W–W": 3.54}, "lowest_mixture_of_other_formulas": [{"formula": "NbTe2", "space_group": "C2/m", "share_of_atoms": 0.667, "formation_energy_eV_per_atom": -0.547, "structure_is_from": "the Materials Project"}, {"formula": "WSe2", "space_group": "P6_3/mmc", "share_of_atoms": 0.333, "formation_energy_eV_per_atom": -0.614, "structure_is_from": "the Materials Project"}], "energy_above_that_mixture_meV_per_atom": 80}, "notes_on_the_results": {"notes": ["DFT reaches this structure both by itself and after a learned potential has taken the relaxation's first steps. No distortion of lower symmetry was looked for, except any that an order of spins or orbitals brings, so the crystal may be unstable against one.", "The crystal's relaxation began in space group P3m1 with 9 atoms in the primitive cell, and didn't keep that symmetry.", "Through its 6 Te, each Nb shares edges with 6 Nb. Through its 6 Se, W shares edges with 6 W.", "The strongest bonds, judged by their lengths, form layers, and the shortest contact between those is Te–Se at 3.86 Å.", "The magnetic order is undecided, since the lowest states are too close to rank with confidence. Its opposed Nb moments are equal, as in an antiferromagnet, and it counts as ferrimagnetic only because no symmetry relates their sites."]}, "run_times": {"relaxation_and_ground_state": ["The learned potential PET-MAD, first guess at the structure, which DFT may not use (9 atoms): 19 s on 4 vCPUs (AMD EPYC).", "Our DFT code, r²SCAN+rVV10 single point, 7 runs (9 atoms): from 9 s (200 k-points, light settings) to 21 s (200 k-points, spin-polarised, light settings) on 4 vCPUs (AMD EPYC), summing to 1.9 min.", "Our DFT code, r²SCAN+rVV10 single point, 28 runs (spin-polarised): from 9 s (9 atoms, 200 k-points, light settings) to 2.6 min (36 atoms, 144 k-points, light settings) on 16 vCPUs, summing to 25 min.", "Our DFT code, r²SCAN+rVV10 relaxation, 17 runs (spin-polarised): from 12 s (9 atoms, 225 k-points, 2 steps) to 7.8 min (36 atoms, 160 k-points, 12 steps) on 16 vCPUs, summing to 33 min.", "Our DFT code, r²SCAN+rVV10 single point with band energies (9 atoms, 392 k-points, bands at 324 k-points, spin-polarised): 1.8 min on 16 vCPUs (Intel Xeon).", "Our DFT code, r²SCAN+rVV10 single point with density of states (9 atoms, 100 k-points, 800-point k-mesh for the density of states, spin-polarised): 37 s on 16 vCPUs (AMD EPYC).", "Our DFT code, r²SCAN+rVV10+SOC single point with density of states (9 atoms, 100 k-points, 800-point k-mesh for the density of states): 1.7 min on 16 vCPUs (AMD EPYC).", "Together these used 17 vCPU-hours."]}}